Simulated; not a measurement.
{"formula": "NiFeIrO6", "space_group": "P-31c", "property": "magnetic ground state among collinear orders", "method": {"name": "r²SCAN+U (U = 2.4 eV on Ni and 2.5 eV on Fe)", "program": "The DFT code, and the DFT code for spin–orbit coupling, in r²SCAN's locally collinear form", "known_error": "On oxides and halides with a U in our tests, it told rightly whether a magnet has a net moment or is an antiferromagnet in 158 of 184, missed measured ordered moments by 0.3 μB on average, and gave an order to 10 of 11 that really have none. Its competing phases and elements may have used any of our builds. Put on one zero, their energies agreed within 0.13 meV per atom in nine of ten, but about one magnetic run in fifty ended in another state."}, "notes": ["The moments are spins alone, and a site's is that within a sphere whose radius is about 0.4 of its atom's shortest bond. That holds only a third to three quarters of a 4d or 5d ion's spin.", "The values with spin–orbit coupling rest on a further run, with no atom moved and the spins started along c. All the others leave it out.", "The polarisation is averaged over about 0.1 eV.", "Moments that are too large can reverse the polarisation's sign, as they do in iron.", "The magnetic orders were compared without spin–orbit coupling, which is strong on Ir, and can change which is lowest."], "caution": "Some of these results are doubtful; see the notes after them.", "values": {"magnetic_order": "ferrimagnetic", "kind_of_order_is_decided_in_this_method": true, "net_moment_μB_per_formula_unit": 4.93, "magnetisation_T": 0.62, "site_moments_μB": {"Ni": -1.59, "Fe": 3.87, "Ir": 0.75, "O": 0.2}, "spin_polarisation_at_fermi_level_percent": 67, "with_spin_orbit": {"sizes_of_spin_moments_μB": {"Ni": 1.6, "Fe": 3.86, "Ir": 0.59, "O": 0.17}, "net_spin_moment_μB_per_formula_unit": 4.48}, "without_it_on_the_same_k_points": {"sizes_of_spin_moments_μB": {"Ni": 1.6, "Fe": 3.87, "Ir": 0.77, "O": 0.2}, "net_spin_moment_μB_per_formula_unit": 4.96}, "list_of_orders": [{"order": "the ground state's order (spins opposed in all of the Fe–Ni pairs at 3.60 Å and none of the Ni–Ni pairs at 5.01 Å)", "energy_meV_per_magnetic_atom": -4.3}, {"order": "spins opposed in half of the Fe–Ni pairs at 3.60 Å and none of the Ni–Ni pairs at 5.01 Å", "energy_meV_per_magnetic_atom": -2.4}, {"order": "parallel spins on Ni and Fe with Ir opposed", "energy_meV_per_magnetic_atom": 0}]}, "structure": {"cell": {"a": 5.008, "c": 8.592}, "sites": [["Ni", "2b", 0, 0, 0], ["Fe", "2c", "1/3", "2/3", 0.25], ["Ir", "2d", "2/3", "1/3", 0.25], ["O", "12i", 0.0115, 0.3529, 0.6275]], "relaxed_in": "r²SCAN+U (U = 2.4 eV on Ni and 2.5 eV on Fe)", "starting_structure": "a calculated one from the Alexandria database"}, "ground_state": {"method": "r²SCAN+U", "program": "The DFT code, and the DFT code for spin–orbit coupling, in r²SCAN's locally collinear form", "energy_above_hull_meV_per_atom": 139}, "notes_on_the_results": {"notes": ["By their coarse meshes of k-points, the list's energies can be several meV off.", "Spins are parallel out to 2.89 Å, and opposed in all of the Fe–Ni pairs at 3.60 Å and in all of the Ir–Ni pairs at 3.60 Å.", "This is the lowest state found from 24 collinear starts. The list's distances and energies, per Ni or Fe or Ir atom, are from rougher runs with fewer k-points, on the structure relaxed from parallel spins. With the two compared states relaxed and with the full k-points, this state lies 5.8 meV per Ni or Fe or Ir atom below the state whose large Ni and Fe spins are parallel. The list leaves out further states, from +2.4 up.", "The electrons with a U may settle in several states, and this is the lowest that a search found in this cell.", "It isn't a half-metal: the minority spin has a gap of 0.33 eV, but the Fermi level lies 0.16 eV above it.", "The crystal comes out as a metal with its U, which suits insulators: a U favours moments, and an order of charges or orbitals that would open a gap can be missed.", "That build's U acts on slightly different orbitals, and its runs started from the ground state's moments, but not from its filling of the orbitals. Of the runs with and without the coupling, the DFT code warned, as it usually does for a metal with a U, that a state with another order of spins, orbitals or charges may be lower and have a gap.", "With spin–orbit coupling, Ir's spin density can point many ways within each atom, and r²SCAN has no unique form for that. The run with it takes the locally collinear form, which follows the spin's direction at each point. The gap and Ir's spin can depend strongly on that choice, and on the code. The projected form, which is the DFT code's default and takes only the spin along one axis, tends to give narrower gaps, and the multicollinear form wider ones. None is known to be the most accurate.", "The integral of the spin density's size, whatever its direction, is 7.84 μB per formula unit with the coupling and 8.29 without it."]}}